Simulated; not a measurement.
{"formula": "Ca4AuGa", "space_group": "C2/c", "property": "Bader charges", "method": {"name": "r²SCAN, with Bader's analysis of the density", "program": "our DFT code", "known_error": "In our tests on over 100 crystals, our DFT code's and VASP's mean charges of an element differed by 0.01 e in the median, and by about 0.3 e at most, in perchlorates, where our DFT code's match a calculation with all the electrons."}, "notes": ["Sites are numbered by element in the order of the structure's list, and are given only where an element's atoms differ by 0.05 e or more.", "A Bader charge is not an oxidation state: in a salt it's usually smaller, and in an alloy it also counts how the atoms share the space.", "Our own script averages the atoms' charges, and gives any maximum of the density on a bond between two like atoms of a non-metal or metalloid to those atoms.", "Electrons between the atoms, as in an electride, count as an atom's unless the density has a maximum there.", "The values leave out spin–orbit coupling."], "values": {"mean_charges_e": {"Ca": 1.22, "Au": -2.62, "Ga": -2.27}, "charges_of_unlike_sites_e": {"Ca1": 1.25, "Ca2": 1.19}, "mean_basin_volumes_Å3": {"Ca": 19.5, "Au": 59.1, "Ga": 48.4}}, "structure": {"cell": {"a": 9.614, "b": 13.825, "c": 6.804, "beta": 124.88}, "sites": [["Ca", "8f", 0.1286, 0.1789, 0.0969], ["Ca", "8f", 0.194, 0.442, 0.2563], ["Au", "4e", 0, 0.6357, 0.25], ["Ga", "4e", 0, 0.0018, 0.25]], "relaxed_in": "r²SCAN", "starting_structure": "a calculated one from the Alexandria database"}, "ground_state": {"method": "r²SCAN", "program": "our DFT code", "energy_above_hull_meV_per_atom": 52, "magnetic_order": "none"}, "run_times": {"this_property": ["Our DFT code, r²SCAN single point with Bader charges (12 atoms, 240 k-points): 22 s on 16 vCPUs (AMD EPYC)."]}}